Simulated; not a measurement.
{"formula": "CeNiGe2", "space_group": "Cmcm", "property": "plasma frequency and Fermi velocity", "method": {"name": "r²SCAN", "program": "The DFT code and BoltzTraP2 26.3.1", "known_error": "In our tests on 28 metals, its plasma frequencies missed the measured ones by 13% in the median and were mostly too high, most of all in the magnets Fe and FeSn, at 1.7 and 2.6 times the measured."}, "notes": ["BoltzTraP2 interpolated the bands from 8096 irreducible k-points. The sums over the Fermi surface are at 300 K, without spin–orbit coupling. The plasma frequency is Drude's, unscreened. All electrons are taken to have one mean free path λ, which isn't calculated. Correlations that make electrons heavier are left out.", "These are the figures of the magnetic order that is given, and can change much with that order.", "Where Ce's 4f states lie at the Fermi level, their correlation can make the real velocity and plasma frequency far lower.", "The remaining notes are on the crystal's structure and ground state.", "r²SCAN leaves the 4f electron of trivalent Ce at the Fermi level, which can make an insulator a metal. A partly filled 4f shell has several states in r²SCAN, and a calculation can end in one that is up to 0.1 eV per atom above the lowest.", "r²SCAN can give a metal moments that are too large, or that the real one lacks, and can choose the wrong order."], "structure": {"cell": {"a": 4.269, "b": 16.62, "c": 4.209}, "sites": [["Ce", "4c", 0, 0.1093, 0.25], ["Ni", "4c", 0, 0.3175, 0.25], ["Ge", "4c", 0, 0.4573, 0.25], ["Ge", "4c", 0, 0.7502, 0.25]], "relaxed_in": "r²SCAN", "starting_structure": "a measured one from the Crystallography Open Database"}, "values": {"plasma_frequency_eV": 2.9, "rms_fermi_velocity_1e5_m_per_s": 2.91, "resistivity_times_mean_free_path_1e-16_ohm_m2": 19.0, "lowest_plasma_frequency_eV": 2.74, "highest_plasma_frequency_eV": 3.0, "resistivity_times_mean_free_path_along_best_axis_1e-16_ohm_m2": 17.8, "resistivity_times_mean_free_path_along_worst_axis_1e-16_ohm_m2": 20.7}, "ground_state": {"method": "r²SCAN", "program": "dft", "energy_above_hull_meV_per_atom": 0, "magnetic_order": "antiferromagnetic"}, "notes_on_the_results": {"notes": ["The plasma frequency is 3.00 eV along c, 2.97 along a and 2.74 along b, with a root mean square of 2.90. On their own k-mesh, these sums have 0.71 states per eV and atom at the Fermi level.", "The resistivity times λ is 17.8 × 10⁻¹⁶ Ω m² along c, 18.8 along a and 20.7 along b, with a harmonic mean of 19.0."]}, "run_times": {"this_property": ["r²SCAN single point with band energies, 30 runs (16 atoms, 288 k-points, spin-polarised): from 5.0 min (bands at 320 k-points) to 10 min (bands at 506 k-points) on 16 vCPUs (AMD EPYC), summing to 3.9 h.", "BoltzTraP2, band interpolation and Boltzmann transport, 4 runs (16 atoms, 20 bands): from 5 s (127 irreducible k-points) to 35 s (2,884 irreducible k-points) on 4 vCPUs, summing to 58 s.", "BoltzTraP2, band interpolation and Boltzmann transport (16 atoms, 20 bands, 8,096 irreducible k-points): 4.3 min on 32 vCPUs (Intel Xeon).", "Together these used 64 vCPU-hours."]}}